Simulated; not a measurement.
{"formula": "Co5Ni4", "space_group": "I4/mmm", "property": "electric field gradients and quadrupole couplings", "method": {"name": "r²SCAN", "program": "our DFT code", "known_error": "In our tests on 74 crystals, none a known magnet or with a U, 83 quadrupole couplings lay typically 10% from the measured ones, but small ones can be far off, and in four salts with nearly degenerate d orbitals Fe's Mössbauer splittings were mostly 1.6 to 3 times too large."}, "notes": ["The gradients are for atoms at rest. Vzz is the tensor's principal value of largest size. A coupling is the size of eQVzz/h, for the isotope's tabulated quadrupole moment Q (Stone, IAEA, INDC(NDS)-0833, 2021). A site's number counts its element's sites in the structure's order.", "The gradient at Ni is less sure than the known error says. In our repeats of gradients over 0.3 × 10²¹ V/m² that passed our other checks, our DFT code's and VASP's sizes differed by over a quarter at 17 of 48 sites of Ni and 12 of 44 of Ir, against 4% of all others.", "The gradients are those of the magnetic state, whose order, uneven filling of the orbitals or slight distortion can give a site a gradient or an asymmetry that the structure's symmetry forbids. Where it makes a site's atoms differ, the largest is given. An NQR line leaves out the hyperfine field of that order, which would split it.", "The remaining notes are on the crystal's structure and ground state.", "r²SCAN puts the magnetic metals Cr, Fe and Co too low in energy beside many of their compounds, so one that has been made can seem unstable, most of all where that element is among its competing phases.", "r²SCAN can give a metal moments that are too large, or that the real one lacks, and can choose the wrong order."], "caution": "Some of these results are doubtful; see the notes after them.", "values": {"sites": {"Co1": {"Vzz_1e21_V_per_m2": 1.28, "asymmetry": 0.0, "Vzz_axis": "along c", "isotope": "59Co", "quadrupole_coupling_size_MHz": 13.0, "highest_NQR_line_MHz": 2.79}, "Co2": {"Vzz_1e21_V_per_m2": -1.33, "asymmetry": 0.22, "Vzz_axis": "along c", "isotope": "59Co", "quadrupole_coupling_size_MHz": 13.5, "highest_NQR_line_MHz": 2.88}, "Ni": {"Vzz_1e21_V_per_m2": -0.35, "asymmetry": 0.98, "isotope": "61Ni", "quadrupole_coupling_size_MHz": 1.36, "highest_NQR_line_MHz": 0.781}}}, "structure": {"cell": {"a": 7.368, "c": 3.514}, "sites": [["Co", "2a", 0, 0, 0], ["Co", "8h", 0.3341, 0.3341, 0], ["Ni", "8i", 0.3337, 0, 0]], "relaxed_in": "r²SCAN", "starting_structure": "a calculated one from the Alexandria database"}, "ground_state": {"method": "r²SCAN", "program": "our DFT code", "energy_above_hull_meV_per_atom": 24, "magnetic_order": "ferromagnetic"}, "notes_on_the_results": {"notes": ["By Löwdin's projections, Co1's d orbitals hold 7.74 electrons, and dxy + dx²−y² − (dxz + dyz)/2 − dz² is +0.06, with z along the axis of Vzz; Co2's d orbitals hold 7.74 electrons, and dxy + dx²−y² − (dxz + dyz)/2 − dz² is −0.05, with z along the axis of Vzz. These counts move charge from anions to cations, so they compare only between sites with like neighbours, and to about 0.03 electron. A positive imbalance makes Vzz more positive, but uneven p orbitals, which aren't counted, often outweigh it.", "At Ni, a coarser mesh of k-points may change the gradient by up to a quarter, or by 0.04 × 10²¹ V/m² where it is small.", "Where the asymmetry is near 1, Vzz's sign and axis say little."]}, "run_times": {"this_property": ["Our DFT code, r²SCAN single point with electric field gradients, 2 runs (9 atoms, spin-polarised): 31 s (2,187 k-points) and 90 s (3,993 k-points) on 16 vCPUs (AMD EPYC).", "Our DFT code, r²SCAN single point (9 atoms, 1,029 k-points, spin-polarised): 1.8 min on 4 vCPUs (AMD EPYC).", "Together these used 40 vCPU-minutes."]}}